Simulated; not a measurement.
{"formula": "BaCu4TiO(PO4)4", "space_group": "P4/nmm", "property": "orbital make-up of the electronic states", "method": {"name": "r²SCAN+U (U = 3 eV on Cu and 1.4 eV on Ti), with Löwdin's projections of the states", "program": "our DFT code", "known_error": "In our tests on eleven compounds of Cr to Ni, VASP's U, which acts on other orbitals than our DFT code's, gave the d states 1 to 9 points more of the valence edge, in one made the lowest empty state another band's, and moved the d states' centre up by up to 0.4 eV and the anion's p down by up to 0.6 in the five where those were compared, while another choice of orbitals often changes a share by 10 to 60% of itself."}, "notes": ["Our DFT code projects the states on free atoms' orbitals, made orthogonal by Löwdin's method, and our own script averages over energy, so counts and shares are approximate.", "A shell's centre is the mean energy of the middle 80% of its filled states, over all its element's atoms, and its marks are the means around their 10% and 90% points. Its count includes its share of the bonds, so a formally empty shell has one too.", "What a shell has below the lowest energy that is counted, as in the 2s bands of N, O and F, is left out, so its count can be short.", "Energies are from the valence-band top, and states are counted down to −12 eV, or −17 for Ba 5p. A shell may have gaps between its marks, so its centre is a mean and needn't be a level. Weight in a distant band can pull a mark far out, and the centre too.", "The U lowers the filled states of the shell that it acts on and raises the empty ones, so these figures depend on its size.", "The shares of the highest filled and the lowest empty state are means over any states that are degenerate with them. Those within 0.3 eV can differ, since a flatter band nearby can outweigh that state.", "The rest of the states lies in shells that aren't named, such as most elements' outer s, or in no orbital, as between the atoms. Most metals' empty p shells aren't projected on, so their neighbours' counts and shares take in part of that weight.", "The empty d shell of Ba is projected on for the shares, and not for the counts.", "The d shell of Ba is wide enough to take in part of the neighbours' states, so its weight in the filled states can be too high.", "These states are calculated without spin–orbit coupling, which would split Ba 5p.", "The remaining notes are on the crystal's structure and ground state.", "In our tests on ten oxides and oxychlorides of divalent Cu, the gap in r²SCAN with a U missed measured ones by 0.4 eV on average, and was from 1.0 too narrow to 0.4 too wide.", "r²SCAN+U can choose the wrong magnetic order, or give one to a crystal that really has none."], "caution": "The crystal's structure or ground state is in some doubt; see the notes after the results.", "structure": {"origin_choice": 2, "cell": {"a": 9.656, "c": 7.119}, "sites": [["Ba", "2a", 0.75, 0.25, 0], ["Cu", "8i", 0.25, 0.0201, 0.4021], ["Ti", "2c", 0.25, 0.25, 0.9832], ["P", "8j", 0.0438, 0.0438, 0.7401], ["O", "2c", 0.25, 0.25, 0.2234], ["O", "8j", 0.1067, 0.1067, 0.5561], ["O", "8j", 0.1116, 0.1116, 0.9107], ["O", "16k", 0.0776, 0.6115, 0.7427]], "relaxed_in": "r²SCAN+U (U = 3 eV on Cu and 1.4 eV on Ti)", "starting_structure": "a calculated one from the Open Quantum Materials Database"}, "values": {"filled_shells": {"Ba 5p": {"electrons_per_atom": 6.0, "centre_eV": -10.29, "lower_mark_eV": -10.4, "upper_mark_eV": -9.0}, "Cu 3d": {"electrons_per_atom": 9.2, "centre_eV": -3.24, "lower_mark_eV": -5.5, "upper_mark_eV": -1.4}, "Ti 3d": {"electrons_per_atom": 2.0, "centre_eV": -3.06, "lower_mark_eV": -6.4, "upper_mark_eV": -1.1}, "P 3p": {"electrons_per_atom": 1.0, "centre_eV": -5.38, "lower_mark_eV": -6.8, "upper_mark_eV": -2.5}, "O 2p": {"electrons_per_atom": 5.1, "centre_eV": -3.07, "lower_mark_eV": -6.7, "upper_mark_eV": -0.7}}, "shares_within_0.3_eV_of_the_valence_band_top_percent": {"O 2p": 79, "Cu 3d": 17, "the rest": 3}, "shares_within_0.3_eV_of_the_conduction_band_bottom_percent": {"Cu 3d": 68, "O 2p": 24, "P 3p": 1, "Ti 3d": 1, "the rest": 6}, "shares_of_the_highest_filled_state_percent": {"O 2p": 84, "Cu 3d": 13, "the rest": 2}, "shares_of_the_lowest_empty_state_percent": {"Cu 3d": 69, "O 2p": 20, "Ti 3d": 2, "P 3p": 2, "the rest": 7}}, "ground_state": {"method": "r²SCAN+U", "program": "our DFT code", "energy_above_hull_meV_per_atom": 0, "magnetic_order": "antiferromagnetic"}, "notes_on_the_results": {"notes": ["The highest energy at which Ba 5p holds most of the states is −10.20 eV, and the next band begins 1.15 eV above that.", "The remaining notes are on the crystal's structure and ground state.", "In rougher runs, whose k-points may differ, another magnetic order lies only 2.8 meV per Cu above the one that is given, and has a gap in r²SCAN+U that is about 0.4 eV narrower.", "The electrons with a U may settle in several states, and this is the lowest that a search found in this cell."]}, "run_times": {"this_property": ["Our DFT code, r²SCAN+U single point with density of states, 2 runs (54 atoms, 36 k-points, 288-point k-mesh for the density of states, spin-polarised): 14 min each on 16 vCPUs (Intel Xeon).", "Of these, the runs added for the analysis of the shells (methods run: r²SCAN+U) used 3.7 vCPU-hours.", "Of these, the runs added for the analysis of the band edges (methods run: r²SCAN+U) used 3.7 vCPU-hours.", "A calculation may also rest on runs that weren't added for it."]}}